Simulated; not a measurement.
{"formula": "VSe2", "space_group": "Fmm2", "property": "a calculation that gave no result", "of": {"calculation": "a fit to the energies of spin orders", "settings": {"transition": "Néel"}}, "method": {"name": "a fit to the energies of spin orders, for the crystal as relaxed in r²SCAN+rVV10", "program": "The DFT code for the ground state"}, "notes": ["The remaining notes are on the crystal's structure and ground state.", "Without a U, the gap in r²SCAN+rVV10 of a compound with moments on an open d shell can be several times too narrow.", "r²SCAN+rVV10 can choose the wrong magnetic order, or give one to a crystal that really has none."], "structure": {"cell": {"a": 3.343, "b": 12.962, "c": 5.76}, "sites": [["V", "4a", 0, 0, 0], ["Se", "8c", 0, 0.122, 0.3338]], "relaxed_in": "r²SCAN+rVV10", "starting_structure": "a calculated one from the Alexandria database"}, "ground_state": {"method": "r²SCAN+rVV10", "program": "dft", "energy_above_hull_meV_per_atom": 10, "magnetic_order": "antiferromagnetic"}, "notes_on_the_results": {"notes": ["The calculation in r²SCAN+rVV10 gave no ordering temperature. The couplings were to be fitted to the energies of collinear orders. 20 runs were made, in cells of up to 12 atoms, of which 9 are left out, for moments that changed their sizes or directions. The k-meshes have 75 to 168 points. That leaves too few to fix the couplings, so there are no values. Spins that turn over or change size with their order don't follow a Heisenberg model."]}, "run_times": {"this_calculation": ["r²SCAN+rVV10 single point, 12 runs (spin-polarised): from 14 s (6 atoms, 168 k-points) to 33 s (12 atoms, 80 k-points) on 4 vCPUs (AMD EPYC), summing to 3.7 min.", "r²SCAN+rVV10 single point, 14 runs (spin-polarised): from 9 s (6 atoms, 160 k-points) to 17 s (12 atoms, 84 k-points) on 16 vCPUs (AMD EPYC), summing to 2.8 min.", "Together these used 59 vCPU-minutes."]}}